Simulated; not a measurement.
{"formula": "CoTaWO6", "space_group": "P4_2nm", "property": "electric field gradients and quadrupole couplings", "method": {"name": "r²SCAN+U (U = 2.3 eV on Co and 3 eV on W)", "program": "dft", "known_error": "In our tests on 74 crystals, none a known magnet or with a U, 83 quadrupole couplings lay typically 10% from the measured ones, but small ones can be far off, and in four salts with nearly degenerate d orbitals Fe's Mössbauer splittings were mostly 1.6 to 3 times too large."}, "notes": ["The gradients are for atoms at rest. Vzz is the tensor's principal value of largest size. A coupling is the size of eQVzz/h, for the isotope's tabulated quadrupole moment Q (Stone, IAEA, INDC(NDS)-0833, 2021). A site's number counts its element's sites in the structure's order.", "Spin–orbit coupling is left out, which can move the gradients at and beside Ta and W. In our tests it moved some heavy elements' by next to nothing, and Bi's in Bi₂Se₃ by over half.", "We haven't compared a gradient at W with measurement, so the known error doesn't cover it.", "The gradients are those of the magnetic state, whose order, uneven filling of the orbitals or slight distortion can give a site a gradient or an asymmetry that the structure's symmetry forbids. Where it makes a site's atoms differ, the largest is given. An NQR line leaves out the hyperfine field of that order, which would split it.", "The remaining notes are on the crystal's structure and ground state.", "The gap in r²SCAN+U may be too narrow, but a U on Mo or W can also open a gap in a crystal that is really a metal.", "The magnetic orders were compared without spin–orbit coupling, which is strong on W, and can change which is lowest.", "r²SCAN+U can choose the wrong magnetic order, or give one to a crystal that really has none."], "caution": "Some of these results are doubtful; see the notes after them.", "structure": {"cell": {"a": 4.673, "c": 9.316}, "sites": [["Co", "2a", 0, 0, 0], ["Ta", "2a", 0, 0, 0.3369], ["W", "2a", 0, 0, 0.6662], ["O", "4c", 0.1923, 0.1923, 0.4979], ["O", "4c", 0.204, 0.204, 0.8247], ["O", "4c", 0.2109, 0.2109, 0.1763]], "relaxed_in": "r²SCAN+U (U = 2.3 eV on Co and 3 eV on W)", "starting_structure": "a calculated one from the Alexandria database"}, "values": {"sites": {"Co": {"Vzz_1e21_V_per_m2": -9.0, "asymmetry": 0.28, "Vzz_axis": "along c", "isotope": "59Co", "quadrupole_coupling_size_MHz": 91.4, "highest_NQR_line_MHz": 19.4}, "Ta": {"Vzz_1e21_V_per_m2": 20.3, "asymmetry": 0.98, "isotope": "181Ta", "quadrupole_coupling_size_MHz": 1554, "highest_NQR_line_MHz": 299}, "W": {"Vzz_1e21_V_per_m2": -6.65, "asymmetry": 0.42}, "O1": {"Vzz_1e21_V_per_m2": 3.27, "asymmetry": 0.45, "isotope": "17O", "quadrupole_coupling_size_MHz": 2.03, "highest_NQR_line_MHz": 0.586}, "O2": {"Vzz_1e21_V_per_m2": -3.01, "asymmetry": 0.66, "isotope": "17O", "quadrupole_coupling_size_MHz": 1.86, "highest_NQR_line_MHz": 0.521}, "O3": {"Vzz_1e21_V_per_m2": -3.31, "asymmetry": 0.66, "isotope": "17O", "quadrupole_coupling_size_MHz": 2.05, "highest_NQR_line_MHz": 0.573}}}, "ground_state": {"method": "r²SCAN+U", "program": "dft", "energy_above_hull_meV_per_atom": 15, "magnetic_order": "antiferromagnetic"}, "notes_on_the_results": {"notes": ["By Löwdin's projections, Co's d orbitals hold 7.21 electrons, and dxy + dx²−y² − (dxz + dyz)/2 − dz² is −0.38, with z along the axis of Vzz. These counts move charge from anions to cations, so they compare only between sites with like neighbours, and to about 0.03 electron. A positive imbalance makes Vzz more positive, but uneven p orbitals, which aren't counted, often outweigh it.", "Where the asymmetry is near 1, Vzz's sign and axis say little.", "The remaining notes are on the crystal's structure and ground state.", "The lowest calculated mixture of competing phases rests on the fitted energy of Co, with which that metal's compounds are usually off by 0.1 eV for each of its atoms, and seldom by over 0.3. Alloys and other metal-rich compounds of Co are left out in r²SCAN+U, and one of them might lower the mixture.", "The electrons with a U may settle in several states, and this is the lowest that a search found in this cell."]}, "run_times": {"this_property": ["r²SCAN+U single point with electric field gradients (36 atoms, 100 k-points, spin-polarised): 37 s on 16 vCPUs (AMD EPYC).", "r²SCAN+U single point (36 atoms, 100 k-points, spin-polarised): 40 s on 16 vCPUs (AMD EPYC).", "Together these used 21 vCPU-minutes."]}}